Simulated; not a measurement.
{"formula": "Na7USe6", "space_group": "R3", "property": "electric field gradients and quadrupole couplings", "method": {"name": "r²SCAN+rVV10", "program": "dft", "known_error": "In our tests on 74 crystals, none a known magnet or with a U, 83 quadrupole couplings lay typically 10% from the measured ones, but small ones can be far off, and in four salts with nearly degenerate d orbitals Fe's Mössbauer splittings were mostly 1.6 to 3 times too large."}, "notes": ["The gradients are for atoms at rest. Vzz is the tensor's principal value of largest size. A coupling is the size of eQVzz/h, for the isotope's tabulated quadrupole moment Q (Stone, IAEA, INDC(NDS)-0833, 2021). A site's number counts its element's sites in the structure's order.", "Spin–orbit coupling is left out, which can move the gradients at and beside U. In our tests it moved some heavy elements' by next to nothing, and Bi's in Bi₂Se₃ by over half.", "The gradients are those of the magnetic state, whose order, uneven filling of the orbitals or slight distortion can give a site a gradient or an asymmetry that the structure's symmetry forbids. Where it makes a site's atoms differ, the largest is given. An NQR line leaves out the hyperfine field of that order, which would split it.", "The remaining notes are on the crystal's structure and ground state.", "A partly filled 5f shell has several states in r²SCAN, and a calculation can end in one that is up to 0.1 eV per atom above the lowest, with another gap and another ranking of the magnetic orders.", "The ground state's moments on uranium are the spins alone, without the orbital moments that spin–orbit coupling brings. The real moments on uranium, and their order, may be quite different, or they may vanish.", "r²SCAN puts the filled 5f levels of uranium too high and the empty ones too low, so the real gap may be much wider than r²SCAN's.", "With spin–orbit coupling a gap in r²SCAN+rVV10 is usually too narrow, so it needn't be nearer the real one than the gap without.", "r²SCAN+rVV10 can choose the wrong magnetic order, or give one to a crystal that really has none."], "caution": "The crystal's structure or ground state is in some doubt; see the notes after the results.", "structure": {"cell": {"a": 8.156, "c": 19.56}, "sites": [["Na", "3a", 0, 0, 0], ["Na", "9b", 0.0113, 0.3861, 0.4478], ["Na", "9b", 0.0157, 0.7352, 0.5687], ["U", "3a", 0, 0, 0.3403], ["Se", "9b", 0.0518, 0.6719, 0.0844], ["Se", "9b", 0.062, 0.3594, 0.9304]], "relaxed_in": "r²SCAN+rVV10", "starting_structure": "a calculated one from the Alexandria database"}, "values": {"sites": {"Na1": {"Vzz_1e21_V_per_m2": 0.47, "asymmetry": 0.0, "Vzz_axis": "along c", "isotope": "23Na", "quadrupole_coupling_size_MHz": 1.19, "highest_NQR_line_MHz": 0.596}, "Na2": {"Vzz_1e21_V_per_m2": -0.82, "asymmetry": 0.51, "Vzz_axis": "at 19° to its shortest bond (to Se)", "isotope": "23Na", "quadrupole_coupling_size_MHz": 2.07, "highest_NQR_line_MHz": 1.08}, "Na3": {"Vzz_1e21_V_per_m2": -0.84, "asymmetry": 0.3, "Vzz_axis": "at right angles to c", "isotope": "23Na", "quadrupole_coupling_size_MHz": 2.12, "highest_NQR_line_MHz": 1.08}, "U": {"Vzz_1e21_V_per_m2": null}, "Se1": {"Vzz_1e21_V_per_m2": 2.13, "asymmetry": 0.4}, "Se2": {"Vzz_1e21_V_per_m2": 3.95, "asymmetry": 0.6}}}, "ground_state": {"method": "r²SCAN+rVV10", "program": "dft", "energy_above_hull_meV_per_atom": 60, "magnetic_order": "antiferromagnetic"}, "notes_on_the_results": {"notes": ["In 10²¹ V/m², Vzz comes out as +12.0 (asymmetry 0.00) at U. That isn't given as a value, since the f shell may be partly filled, and this calculation can't be relied on for which of its orbitals are filled.", "The remaining notes are on the crystal's structure and ground state.", "The ground state's band edges weren't searched for again with spin–orbit coupling, so its gap with that may be too wide."]}, "run_times": {"this_property": ["r²SCAN+rVV10 single point with electric field gradients (28 atoms, 64 k-points, spin-polarised): 3.1 min on 16 vCPUs (Intel Xeon)."]}}